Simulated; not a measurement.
{"formula": "BaGaSb3", "space_group": "Cc", "property": "spin–orbit splittings at the band edges", "method": {"name": "r²SCAN with spin–orbit coupling", "program": "dft", "known_error": "In our tests on 11 semiconductors with no atom heavier than tellurium, r²SCAN's split-off energies were typically 5% under the measured ones (in Carrier and Wei, arXiv:cond-mat/0403409), while its gaps are usually too narrow, and its spin splittings have had only one test against measurement (Sakano et al., arXiv:1205.3005)."}, "notes": ["The bands, and so the gap, were made self-consistent with spin–orbit coupling, with no atom moved.", "Coordinates of k are in the reciprocal axes of the conventional cell.", "The remaining notes are on the crystal's structure and ground state.", "Without spin–orbit coupling, a narrow gap in r²SCAN+rVV10 of a compound of Sb, Te, Hg or Tl can be too wide as well as too narrow."], "structure": {"cell": {"a": 8.126, "b": 9.733, "c": 8.596, "beta": 92.48}, "sites": [["Ba", "4a", 0, 0.1475, 0], ["Ga", "4a", 0.0373, 0.4833, 0.5613], ["Sb", "4a", 0.2956, 0.3663, 0.1441], ["Sb", "4a", 0.3366, 0.0142, 0.3013], ["Sb", "4a", 0.4886, 0.2541, 0.9053]], "relaxed_in": "r²SCAN+rVV10", "starting_structure": "a calculated one from the Alexandria database"}, "values": {"r²SCAN_gap_without_the_coupling_eV": 0.91, "r²SCAN_gap_with_the_coupling_eV": 0.8, "valence_top_at": "near k = (0.06, 0.77, −0.09)", "conduction_bottom_at": "near k = (0, 0.75, 0)", "valence_spin_splitting_meV": 170, "conduction_spin_splitting_meV": 94}, "ground_state": {"method": "r²SCAN+rVV10", "program": "dft", "energy_above_hull_meV_per_atom": 114, "magnetic_order": "none"}, "notes_on_the_results": {"notes": ["Without the coupling, neither edge is a threefold level that lies clear of the other bands, so no split-off energy is given.", "Spins at the valence edge: the band's two branches lie 169 meV apart. The edge lies 0.166 Å⁻¹ from the zone-boundary point k = (0, 1, 0), where time reversal makes them meet, and 189 meV higher than the band there. That is more than the splitting, so the edge has been moved by something else, and no linear coefficient describes it. Close to that point the band's branches part by 2αk, with α of 0.90 eV Å along [0 1 0], 0.35 along [2 0 3], and next to nothing at right angles to both, which doesn't count as the edge's.", "Spins at the conduction edge: the band's two branches lie 94 meV apart. The edge lies 0.161 Å⁻¹ from the zone-boundary point k = (0, 1, 0), where time reversal makes them meet, and 258 meV lower than the band there. That is more than the splitting, so the edge has been moved by something else, and no linear coefficient describes it. Close to that point the band's branches part by 2αk, with α of 1.63 eV Å along [0 1 0], 0.60 roughly along [3 0 −1], and next to nothing at right angles to both, which doesn't count as the edge's."]}, "run_times": {"this_property": ["r²SCAN single point, 2 runs (10 atoms): 10 s (30 k-points) and 23 s (135 k-points) on 4 vCPUs (AMD EPYC).", "r²SCAN single point with band energies (10 atoms, 75 k-points, bands at 136 k-points): 18 s on 16 vCPUs (AMD EPYC).", "r²SCAN single point with band energies, 2 runs (10 atoms, 75 k-points): 21 s (bands at 21 k-points) and 25 s (bands at 29 k-points) on 4 vCPUs (AMD EPYC).", "r²SCAN+SOC single point with band energies (10 atoms, 63 k-points, with a search for the band edges over many further k-points): 49 s on 16 vCPUs (AMD EPYC).", "Together these used 23 vCPU-minutes."]}}